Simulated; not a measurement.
{"formula": "Sr2CeYCu2RuO10", "space_group": "I4mm", "property": "Bader charges", "method": {"name": "r²SCAN+U (U = 3 eV on Cu), with Bader's analysis of the density", "program": "our DFT code", "known_error": "In our tests on over 100 crystals, our DFT code's and VASP's mean charges of an element differed by 0.01 e in the median, and by about 0.3 e at most, in perchlorates, where our DFT code's match a calculation with all the electrons."}, "notes": ["Sites are numbered by element in the order of the structure's list, and are given only where an element's atoms differ by 0.05 e or more.", "A Bader charge is not an oxidation state: in a salt it's usually smaller, and in an alloy it also counts how the atoms share the space.", "Our own script averages the atoms' charges, and gives any maximum of the density on a bond between two like atoms of a non-metal or metalloid to those atoms.", "The remaining notes are on the crystal's structure and ground state.", "r²SCAN+U can choose the wrong magnetic order, or give one to a crystal that really has none.", "Where Cu is beyond divalent, the gap and the moments can be false: r²SCAN with a U gave both to LaCuO₃, whose films are paramagnetic metals (Wang et al., arXiv:2504.07369, 2025)."], "caution": "The crystal's structure or ground state is in some doubt; see the notes after the results.", "values": {"mean_charges_e": {"Sr": 1.65, "Ce": 2.36, "Y": 2.25, "Cu": 1.14, "Ru": 2.15, "O": -1.23}, "charges_of_unlike_sites_e": {"O1": -1.19, "O2": -1.23, "O3": -1.1, "O4": -1.23, "O5": -1.29, "O6": -1.32}, "mean_basin_volumes_Å3": {"Sr": 16.3, "Ce": 14.8, "Y": 11.9, "Cu": 9.6, "Ru": 9.4, "O": 12.2}}, "structure": {"cell": {"a": 3.845, "c": 28.439}, "sites": [["Sr", "2a", 0, 0, 0], ["Sr", "2a", 0, 0, 0.158], ["Ce", "2a", 0, 0, 0.2883], ["Y", "2a", 0, 0, 0.8776], ["Cu", "2a", 0, 0, 0.4352], ["Cu", "2a", 0, 0, 0.7259], ["Ru", "2a", 0, 0, 0.5814], ["O", "2a", 0, 0, 0.514], ["O", "2a", 0, 0, 0.6501], ["O", "4b", 0, 0.5, 0.0825], ["O", "4b", 0, 0.5, 0.233], ["O", "4b", 0, 0.5, 0.3311], ["O", "4b", 0, 0.5, 0.4306]], "relaxed_in": "r²SCAN+U (U = 3 eV on Cu)", "starting_structure": "a calculated one from the Materials Project"}, "ground_state": {"method": "r²SCAN+U", "program": "our DFT code", "energy_above_hull_meV_per_atom": 37, "magnetic_order": "antiferromagnetic"}, "notes_on_the_results": {"notes": ["The remaining notes are on the crystal's structure and ground state.", "The crystal has moments on Ru, which has no U, and in our tests on such compounds so narrow a gap in r²SCAN+U was typically a seventh of HSE06's.", "The ground state leaves out spin–orbit coupling, which is strong on Ru, and can change or remove the moments, and with them the order and any gap."]}, "run_times": {"this_property": ["Our DFT code, r²SCAN+U single point with Bader charges (34 atoms, 100 k-points, spin-polarised): 3.2 min on 16 vCPUs (Intel Xeon)."]}}